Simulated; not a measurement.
{"formula": "Pb12Ta9O20F29", "space_group": "I4/m", "property": "electric field gradients and quadrupole couplings", "method": {"name": "r²SCAN", "program": "dft", "known_error": "In our tests on 74 crystals, 83 quadrupole couplings of various elements lay typically 10% from the measured ones, and within 25% four times in five, though small ones can be far off."}, "notes": ["The gradients are for atoms at rest. Vzz is the tensor's principal value of largest size. A coupling is the size of eQVzz/h, for the isotope's tabulated quadrupole moment Q (Stone, IAEA, INDC(NDS)-0833, 2021). A site's number counts its element's sites in the structure's order.", "Spin–orbit coupling is left out, which can move the gradients at and beside Pb and Ta. In our tests it moved some heavy elements' by next to nothing, and Bi's in Bi₂Se₃ by over half.", "We haven't compared a gradient at Pb1, Pb2 and Pb3 with measurement, so the known error doesn't cover it.", "The remaining notes are on the crystal's structure and ground state.", "In a wide-gap oxide of Ti, V, Nb, Ta, Mo or W, the gap in r²SCAN is typically 0 to 15% below the measured edge of absorption, by our tests.", "With spin–orbit coupling a gap in r²SCAN is usually too narrow, so it needn't be nearer the real one than the gap without."], "caution": "Some of these results are doubtful; see the notes after them.", "values": {"sites": {"Pb1": {"Vzz_1e21_V_per_m2": -15.2, "asymmetry": 1.0}, "Pb2": {"Vzz_1e21_V_per_m2": -16.6, "asymmetry": 0.52}, "Pb3": {"Vzz_1e21_V_per_m2": -2.75, "asymmetry": 0.15}, "Ta1": {"Vzz_1e21_V_per_m2": 51.0, "asymmetry": 0.0, "isotope": "181Ta", "quadrupole_coupling_size_MHz": 3911, "highest_NQR_line_MHz": 838}, "Ta2": {"Vzz_1e21_V_per_m2": 17.1, "asymmetry": 0.38, "isotope": "181Ta", "quadrupole_coupling_size_MHz": 1314, "highest_NQR_line_MHz": 278}, "Ta3": {"Vzz_1e21_V_per_m2": 15.7, "asymmetry": 0.93, "isotope": "181Ta", "quadrupole_coupling_size_MHz": 1207, "highest_NQR_line_MHz": 234}, "O1": {"Vzz_1e21_V_per_m2": 2.0, "asymmetry": 0.64, "Vzz_axis": "at right angles to c (towards a neighbouring Ta)", "isotope": "17O", "quadrupole_coupling_size_MHz": 1.24, "highest_NQR_line_MHz": 0.348}, "O2": {"Vzz_1e21_V_per_m2": -1.51, "asymmetry": 0.39, "Vzz_axis": "at right angles to c", "isotope": "17O", "quadrupole_coupling_size_MHz": 0.932, "highest_NQR_line_MHz": 0.272}, "O3": {"Vzz_1e21_V_per_m2": -1.72, "asymmetry": 0.96, "Vzz_axis": "along c", "isotope": "17O", "quadrupole_coupling_size_MHz": 1.06, "highest_NQR_line_MHz": 0.283}, "O4": {"Vzz_1e21_V_per_m2": 2.58, "asymmetry": 0.66, "Vzz_axis": "along c (towards a neighbouring Ta)", "isotope": "17O", "quadrupole_coupling_size_MHz": 1.6, "highest_NQR_line_MHz": 0.447}, "O5": {"Vzz_1e21_V_per_m2": 1.88, "asymmetry": 0.53, "Vzz_axis": "along c (towards a neighbouring Ta)", "isotope": "17O", "quadrupole_coupling_size_MHz": 1.17, "highest_NQR_line_MHz": 0.333}, "F1": {"Vzz_1e21_V_per_m2": 10.9, "asymmetry": 0.0}, "F2": {"Vzz_1e21_V_per_m2": -6.33, "asymmetry": 0.54}, "F3": {"Vzz_1e21_V_per_m2": 3.3, "asymmetry": 0.33}, "F4": {"Vzz_1e21_V_per_m2": 4.19, "asymmetry": 0.26}, "F5": {"Vzz_1e21_V_per_m2": 4.08, "asymmetry": 0.06}, "F6": {"Vzz_1e21_V_per_m2": -3.79, "asymmetry": 0.16}, "F7": {"Vzz_1e21_V_per_m2": 4.01, "asymmetry": 0.14}, "F8": {"Vzz_1e21_V_per_m2": -0.93, "asymmetry": 0.89}}}, "structure": {"cell": {"a": 22.905, "c": 3.894}, "sites": [["Pb", "8h", 0.1025, 0.4557, 0], ["Pb", "8h", 0.2101, 0.6017, 0], ["Pb", "8h", 0.2541, 0.3279, 0], ["Ta", "2a", 0, 0, 0], ["Ta", "8h", 0.0267, 0.7665, 0], ["Ta", "8h", 0.1019, 0.1307, 0], ["O", "8h", 0.0479, 0.198, 0], ["O", "8h", 0.0437, 0.0719, 0], ["O", "8h", 0.076, 0.8313, 0], ["O", "8h", 0.2543, 0.4716, 0], ["O", "8h", 0.363, 0.6085, 0], ["F", "2b", 0, 0, 0.5], ["F", "8h", 0.0044, 0.4359, 0], ["F", "8h", 0.0185, 0.3118, 0], ["F", "8h", 0.0991, 0.7134, 0], ["F", "8h", 0.1133, 0.5765, 0], ["F", "8h", 0.1472, 0.3298, 0], ["F", "8h", 0.1672, 0.194, 0], ["F", "8h", 0.2246, 0.714, 0]], "relaxed_in": "r²SCAN", "starting_structure": "a measured one from the Crystallography Open Database"}, "ground_state": {"method": "r²SCAN", "program": "dft", "energy_above_hull_meV_per_atom": 0, "magnetic_order": "none"}, "notes_on_the_results": {"notes": ["By Löwdin's projections, O1's p orbital along the axis of Vzz holds 1.60 electrons, and the two across it 1.68 each on average; O4's p orbital along the axis of Vzz holds 1.61 electrons, and the two across it 1.69 each on average; O5's p orbital along the axis of Vzz holds 1.61 electrons, and the two across it 1.68 each on average. These counts move charge from anions to cations, so they compare only between sites with like neighbours, and to about 0.03 electron. In our tests an imbalance of under 0.2 electron followed the gradient poorly.", "Where the asymmetry is near 1, Vzz's sign and axis say little.", "The remaining notes are on the crystal's structure and ground state.", "The ground state's band edges weren't searched for again with spin–orbit coupling, so its gap with that may be too wide."]}, "run_times": {"this_property": ["r²SCAN single point with electric field gradients (70 atoms, 40 k-points): 61 s on 16 vCPUs (Intel Xeon).", "r²SCAN single point (70 atoms, 40 k-points): 1.7 min on 16 vCPUs (Intel Xeon).", "Together these used 44 vCPU-minutes."]}}